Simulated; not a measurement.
{"formula": "Ba7EuIr2O12", "space_group": "R32", "property": "electric field gradients and quadrupole couplings", "method": {"name": "r²SCAN", "program": "dft", "known_error": "These runs use the DFT code's usual PAW data, as the ground state did."}, "notes": ["The gradients are for atoms at rest. Vzz is the tensor's principal value of largest size. A coupling is the size of eQVzz/h, for the isotope's tabulated quadrupole moment Q (Stone, IAEA, INDC(NDS)-0833, 2021). A site's number counts its element's sites in the structure's order.", "Spin–orbit coupling is left out, which can move the gradients at and beside Eu and Ir. In our tests it moved some heavy elements' by next to nothing, and Bi's in Bi₂Se₃ by over half.", "The gradient at Ir depends on how its open d shell is filled, which spin–orbit coupling, left out here, can change. In our tests on four salts of Fe with nearly degenerate d orbitals, the splittings were mostly 1.6 to 3 times too large.", "The remaining notes are on the crystal's structure and ground state.", "r²SCAN puts Eu's filled 4f levels too high, which narrows the gap of a compound of divalent Eu or closes it, and its volume can be 5% too small. It also binds trivalent Eu too weakly, by about 0.6 eV for each Eu atom beyond its usual error, in our test against measurement.", "Beside the open 4f shell of trivalent Ce, Eu or Yb, the gap in r²SCAN usually opens at the 4f levels, and was 4 to 8 times too narrow in our tests on five oxides.", "The magnetic orders were compared without spin–orbit coupling, which is strong on Ir, and can change which is lowest.", "r²SCAN can choose the wrong magnetic order, or give one to a crystal that really has none."], "caution": "The crystal's structure or ground state is in some doubt; see the notes after the results.", "structure": {"cell": {"a": 10.293, "c": 12.206}, "sites": [["Ba", "3a", 0, 0, 0], ["Ba", "9d", 0.3649, 0, 0], ["Ba", "9e", 0.6333, 0, 0.5], ["Eu", "3b", 0, 0, 0.5], ["Ir", "6c", 0, 0, 0.2598], ["O", "18f", 0.0207, 0.1737, 0.1602], ["O", "18f", 0.0201, 0.8473, 0.6384]], "relaxed_in": "r²SCAN", "starting_structure": "a guess, made by putting other elements into another crystal's structure, and relaxing or resizing it with learned potentials"}, "values": {"sites": {"Ba1": {"Vzz_1e21_V_per_m2": -44.8, "asymmetry": 0.03, "isotope": "137Ba", "quadrupole_coupling_size_MHz": 256, "highest_NQR_line_MHz": 128}, "Ba2": {"Vzz_1e21_V_per_m2": -18.4, "asymmetry": 0.13, "isotope": "137Ba", "quadrupole_coupling_size_MHz": 105, "highest_NQR_line_MHz": 52.6}, "Ba3": {"Vzz_1e21_V_per_m2": 15.6, "asymmetry": 0.56, "isotope": "137Ba", "quadrupole_coupling_size_MHz": 89.2, "highest_NQR_line_MHz": 46.9}, "Eu": {"Vzz_1e21_V_per_m2": null}, "Ir": {"Vzz_1e21_V_per_m2": 26.0, "asymmetry": 0.77, "isotope": "191Ir", "quadrupole_coupling_size_MHz": 514, "highest_NQR_line_MHz": 281}, "O1": {"Vzz_1e21_V_per_m2": 10.6, "asymmetry": 0.14, "isotope": "17O", "quadrupole_coupling_size_MHz": 6.58, "highest_NQR_line_MHz": 1.97}, "O2": {"Vzz_1e21_V_per_m2": 8.94, "asymmetry": 0.18, "isotope": "17O", "quadrupole_coupling_size_MHz": 5.53, "highest_NQR_line_MHz": 1.65}}}, "ground_state": {"method": "r²SCAN", "program": "dft", "energy_above_hull_meV_per_atom": 8, "magnetic_order": "antiferromagnetic", "kind_of_order_is_decided_in_this_method": false}, "notes_on_the_results": {"notes": ["In 10²¹ V/m², Vzz comes out as −17.0 (asymmetry 0.01) at Eu. That isn't given as a value, since the f shell isn't half full, and this calculation can't be relied on for which of its orbitals are filled.", "By Löwdin's projections in the DFT code, Ir's d orbitals hold 7.05 electrons, and dxy + dx²−y² − (dxz + dyz)/2 − dz² is +0.37, with z along the axis of Vzz. These counts move charge from anions to cations, so they compare only between sites with like neighbours, and to about 0.03 electron. A positive imbalance makes Vzz more positive, but uneven p orbitals, which aren't counted, often outweigh it.", "The gradient at Ir is less sure than the known error says.", "The gradients are those of the magnetic state, whose order, uneven filling of the orbitals or slight distortion can give a site a gradient or an asymmetry that the structure's symmetry forbids. Where it makes a site's atoms differ, the largest is given. Vzz runs from +9.5 to +26.0 at Ir, from +15.1 to +15.6 at Ba3, from +9.3 to +10.6 at O1 and from +7.95 to +8.94 at O2. An NQR line leaves out the hyperfine field of that order, which would split it.", "The remaining notes are on the crystal's structure and ground state.", "Its Eu has a moment of about 6 μB, which marks it as trivalent, or nearly so. The real trivalent ion has no moment in its ground state, since its orbital moment, which is left out here, cancels its spin. r²SCAN also puts its one empty majority-spin 4f level at or just above the Fermi level, which closes any real gap or makes it far too narrow.", "In its magnetic order, a distortion shifts atoms by up to 0.06 Å, which is averaged out in the structure that is given.", "We don't give the band gap with spin–orbit coupling, which is in doubt."]}, "run_times": {"this_property": ["r²SCAN single point with electric field gradients (88 atoms, 64 k-points, spin-polarised): 20 min on 60 vCPUs (Intel Xeon).", "r²SCAN single point (88 atoms, 64 k-points, spin-polarised): 85 min on 32 vCPUs (Intel Xeon).", "Together these used 66 vCPU-hours."]}}